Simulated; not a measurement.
{"formula": "CaAl2Ge2", "space_group": "P6_3/mmc", "property": "Bader charges", "method": {"name": "r²SCAN, with Bader's analysis of the density", "program": "our DFT code", "known_error": "In our tests on over 100 crystals, our DFT code's and VASP's mean charges of an element differed by 0.01 e in the median, and by about 0.3 e at most, in perchlorates, where our DFT code's match a calculation with all the electrons."}, "notes": ["A Bader charge is not an oxidation state: in a salt it's usually smaller, and in an alloy it also counts how the atoms share the space.", "Our own script averages the atoms' charges, and gives any maximum of the density on a bond between two like atoms of a non-metal or metalloid to those atoms.", "Electrons between the atoms, as in an electride, count as an atom's unless the density has a maximum there."], "caution": "The crystal's structure or ground state is in some doubt; see the notes after the results.", "values": {"mean_charges_e": {"Ca": 1.41, "Al": 1.78, "Ge": -2.49}, "mean_basin_volumes_Å3": {"Ca": 14.8, "Al": 9.1, "Ge": 37.7}}, "structure": {"cell": {"a": 4.165, "c": 14.432}, "sites": [["Ca", "2b", 0, 0, 0.25], ["Al", "4f", "1/3", "2/3", 0.0639], ["Ge", "4f", "1/3", "2/3", 0.6178]], "relaxed_in": "r²SCAN", "starting_structure": "a calculated one from the Alexandria database"}, "ground_state": {"method": "r²SCAN", "program": "our DFT code", "energy_above_hull_meV_per_atom": 41, "magnetic_order": "none"}, "notes_on_the_results": {"notes": ["The remaining notes are on the crystal's structure and ground state.", "The crystal lies 41 meV per atom above another structure of this formula, a measured one (COD 8101147) in space group P-3m1.", "The ground state's bands, in r²SCAN, touch or overlap only slightly, and that functional can close a real gap."]}, "run_times": {"this_property": ["Our DFT code, r²SCAN single point with Bader charges (10 atoms, 576 k-points): 40 s on 4 vCPUs (Intel Xeon)."]}}